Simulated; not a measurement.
{"material": "amorphous SiO₂/largely crystalline HfO₂ with an oxide layer of 75% Po and 25% Ra", "family": "dipole layers between amorphous silica and largely crystalline hafnia", "design": {"dopant": "Ra", "codopant": "Po", "share": 75}, "added_cations_1e14_per_cm2": {"Po": 5.44, "Ra": 1.81}, "method": "Learned potentials made this structure. NEP89 quenched the two films, and PET-MAD relaxed them, and then, with every mass set to 25 u, melted the middle of the stack at 5000 K, held it at 3200 K for 4.5 ps, cooled it to 1400 K in 9 ps and then to 100 K, and relaxed it. r²SCAN at 500 eV (PAW, Γ point, dipole correction) then relaxed it for up to 12 steps, towards 0.12 eV/Å. Atoms tagged 0 stayed where the potentials put them, and those tagged 2 moved as one body. The undoped stacks' and crystalline oxides' values were calculated beforehand in the DFT code, with the same PAW files. A threshold shift is the vacuum step of a blank, which is the same stack with a layer of HfO₂, less this stack's.", "check_against_measurements": "This method missed its check: for six elements, differences between mean shifts were 0.32 V off, where 0.25 was allowed and predicting no change gives 0.44. That supports a large change's direction, and not its size. The other quantities are unchecked. No measured shift was compared for Po. No measured shift was compared for Ra.", "limits": "There is no silicon channel, gate metal or fixed charge, and the layer was put at the interface by hand. The potentials have no explicit long-range electrostatics. PET-MAD's energies favour large dipoles more than r²SCAN's do, so it probably exaggerates differences between layers. The slab's free faces can set its gap. The melt's height is fixed by an assumed volume for each oxide, which the added thickness mostly repeats.", "note": "This is one small glass. Its step scatters from glass to glass by 0.6 to 1.2 V, depending on the layer, so only the mean of many is a prediction. A state's shares are as the DFT code divides it among the atoms, and another division would give other shares.", "zero_of_the_shifts": "The blank only adds HfO₂ to HfO₂, which should shift nothing, yet its vacuum step lies 0.26 ± 0.05 V from that of the stack with no layer, for an unknown cause. So the zero of these shifts is unsure by about that much, and those from the blank were mostly more negative than the measured ones.", "threshold_shift_of_all_cells_V": {"mean": -1.266, "standard_error": 0.074, "cells": 126, "mean_from_the_stack_with_no_layer": -0.997}, "r2SCAN": {"vacuum_step_hafnia_less_silica_eV": -0.217, "slab_gap_eV": 2.824, "highest_filled_state_shares": {"Si": 0.0, "O": 0.95, "Hf": 0.05, "Ra": 0.0, "Po": 0.0}, "lowest_empty_state_shares": {"Si": 0.01, "O": 0.47, "Hf": 0.04, "Ra": 0.0, "Po": 0.48}, "threshold_shift_V": -1.024, "largest_force_left_eV_per_angstrom": 0.441, "dopants": {"Po": {"effective_coordination_number": 3.99, "oxygen_bond_angstrom": 2.104, "share_of_its_oxygens_on_Si": 0.57, "share_of_its_oxygens_on_Hf": 0.38}, "Ra": {"effective_coordination_number": 7.53, "oxygen_bond_angstrom": 2.889, "share_of_its_oxygens_on_Si": 0.36, "share_of_its_oxygens_on_Hf": 0.64}}, "Si_O_Si_bridges": 41, "oxygens_on_one_Si": 14, "O_O_bonds": 0}, "structure_from_the_learned_potentials": {"cell_angstrom": [10.5, 10.5, 30.0], "elements": "Si Si O O O O Si Si O Si Si Si O O Si O O O O O Si Si Si O Si Si O O Si Si O Si O O O O O Si Si O O O O O O O O O O O Si O Si O O O Si O O O Si O O O O O O O O Si Si O O O O O Hf Hf Hf O O O Hf O O O O O Hf O Hf O Hf O O O O Hf O O Hf O Hf Hf Hf O O Hf Hf O Hf O O O O O Hf O O O O O Hf Hf Hf O Hf O Hf O O O O O O Hf O O O O O Hf O Hf Ra Po O Po O O O O O Po O O O O Po O Po Po O O O Ra", "tags": "1110111010001000001010101001111100010000111001100100101001011110011001011121111112121222212121211222122211121122221211122121211222111122222211211111111111111111111111", "positions_angstrom": [[3.502, 7.323, 14.676], [8.242, 0.982, 9.338], [1.694, 5.663, 9.61], [2.651, 1.291, 7.334], [1.589, 0.158, 10.437], [6.881, 0.483, 15.299], [4.45, 9.408, 12.601], [8.625, 1.405, 6.225], [0.022, 10.194, 12.592], [2.862, 2.906, 7.265], [1.826, 6.92, 8.618], [10.411, 3.842, 6.175], [3.599, 5.881, 20.909], [6.499, 3.457, 7.498], [7.624, 4.631, 7.542], [4.256, 3.054, 6.344], [7.015, 5.874, 6.718], [8.949, 10.359, 5.802], [6.049, 9.061, 12.442], [7.37, 8.236, 5.677], [7.622, 1.742, 14.541], [3.783, 0.12, 7.372], [2.766, 4.532, 9.972], [3.461, 9.398, 6.341], [6.921, 7.817, 11.82], [7.291, 8.768, 8.883], [8.755, 1.414, 7.868], [8.054, 7.354, 12.846], [0.205, 0.529, 11.215], [7.712, 3.962, 10.421], [2.454, 2.479, 13.4], [5.212, 5.209, 11.548], [2.096, 7.242, 5.472], [6.136, 8.044, 7.993], [7.091, 1.838, 5.739], [0.29, 2.073, 11.675], [9.135, 4.276, 7.088], [0.604, 6.722, 5.959], [6.324, 7.329, 6.529], [3.176, 3.6, 8.723], [0.473, 4.136, 13.306], [2.554, 6.085, 14.414], [7.849, 2.376, 10.08], [7.843, 4.937, 9.106], [9.776, 2.42, 5.593], [7.502, 8.101, 10.333], [1.761, 8.278, 9.512], [1.421, 3.504, 6.758], [3.222, 7.095, 7.794], [8.706, 4.5, 11.586], [3.409, 7.758, 6.316], [8.639, 8.682, 7.924], [10.243, 0.055, 14.173], [4.869, 7.239, 5.808], [3.712, 9.316, 11.186], [10.0, 7.893, 5.694], [8.78, 8.806, 6.275], [2.201, 3.673, 11.184], [7.026, 10.352, 9.131], [6.76, 2.158, 13.241], [1.304, 3.093, 12.402], [6.19, 4.056, 10.969], [4.778, 4.631, 13.006], [5.224, 0.85, 7.148], [3.758, 9.966, 8.833], [3.57, 8.408, 13.501], [4.045, 5.35, 10.471], [0.204, 5.249, 5.338], [0.657, 6.54, 7.576], [2.678, 9.548, 9.978], [5.748, 2.313, 6.626], [9.439, 0.318, 10.218], [0.901, 4.148, 18.971], [1.019, 0.231, 15.096], [7.853, 2.361, 24.656], [9.391, 9.28, 14.764], [7.08, 9.334, 18.931], [4.858, 4.089, 20.518], [2.214, 5.783, 19.417], [9.176, 1.354, 14.247], [6.144, 2.31, 21.013], [2.603, 5.866, 24.65], [10.102, 7.464, 20.47], [10.294, 2.364, 24.599], [3.403, 0.768, 18.753], [7.855, 5.86, 24.651], [2.596, 9.365, 24.654], [10.248, 7.617, 22.642], [8.999, 7.613, 24.229], [3.587, 9.319, 20.706], [6.412, 9.361, 23.129], [0.985, 2.394, 21.0], [9.0, 0.61, 24.231], [0.919, 5.826, 21.052], [7.525, 4.108, 22.839], [3.474, 7.231, 18.702], [8.45, 0.186, 19.637], [3.746, 0.612, 24.229], [4.998, 0.611, 22.644], [7.528, 0.609, 22.843], [2.285, 2.405, 19.096], [4.999, 7.61, 22.642], [3.746, 7.614, 24.226], [3.749, 4.113, 24.231], [10.193, 0.737, 20.477], [8.924, 2.525, 20.582], [2.418, 2.66, 16.944], [1.163, 5.866, 23.123], [7.376, 2.115, 19.354], [3.478, 4.21, 18.995], [6.413, 5.86, 23.128], [7.526, 7.612, 22.841], [4.998, 4.112, 22.646], [10.25, 0.612, 22.643], [0.368, 9.34, 20.865], [10.295, 5.865, 24.596], [10.177, 4.073, 20.563], [5.956, 7.478, 18.986], [8.79, 5.041, 17.86], [2.276, 7.617, 22.835], [2.278, 0.616, 22.838], [6.164, 9.317, 20.872], [6.412, 2.358, 23.129], [4.808, 7.277, 17.223], [1.16, 9.366, 23.124], [8.344, 9.245, 17.215], [4.581, 0.543, 20.435], [10.29, 9.366, 24.598], [1.163, 2.365, 23.126], [2.601, 2.365, 24.655], [4.314, 5.01, 16.395], [5.76, 9.06, 17.042], [7.602, 3.068, 15.538], [6.565, 6.126, 16.963], [5.037, 9.361, 24.596], [9.0, 4.11, 24.226], [5.043, 2.361, 24.603], [5.045, 5.865, 24.602], [7.848, 9.362, 24.662], [2.277, 4.114, 22.839], [8.417, 7.831, 19.463], [7.379, 5.89, 19.181], [10.249, 4.111, 22.641], [4.621, 7.663, 20.59], [3.795, 0.404, 16.185], [7.426, 8.989, 15.466], [4.553, 2.823, 14.872], [2.736, 3.961, 15.377], [8.679, 2.252, 17.787], [8.707, 5.316, 14.709], [8.896, 5.615, 20.51], [6.024, 0.655, 18.882], [6.182, 5.833, 20.941], [9.584, 5.762, 12.979], [5.157, 6.998, 14.941], [6.456, 4.001, 19.098], [0.712, 1.033, 18.827], [3.217, 8.076, 16.103], [4.687, 2.37, 12.829], [3.641, 2.368, 20.702], [6.081, 5.082, 15.226], [9.373, 3.674, 16.577], [5.831, 6.651, 11.682], [0.732, 7.157, 18.886], [4.392, 0.332, 13.379], [0.568, 9.355, 17.32]]}, "structure_after_r2SCAN": {"cell_angstrom": [10.5, 10.5, 30.0], "elements": "Si Si O O O O Si Si O Si Si Si O O Si O O O O O Si Si Si O Si Si O O Si Si O Si O O O O O Si Si O O O O O O O O O O O Si O Si O O O Si O O O Si O O O O O O O O Si Si O O O O O Hf Hf Hf O O O Hf O O O O O Hf O Hf O Hf O O O O Hf O O Hf O Hf Hf Hf O O Hf Hf O Hf O O O O O Hf O O O O O Hf Hf Hf O Hf O Hf O O O O O O Hf O O O O O Hf O Hf Ra Po O Po O O O O O Po O O O O Po O Po Po O O O Ra", "tags": "1110111010001000001010101001111100010000111001100100101001011110011001011121111112121222212121211222122211121122221211122121211222111122222211211111111111111111111111", "positions_angstrom": [[3.697, 6.604, 14.511], [8.312, 0.91, 9.339], [1.814, 5.713, 9.654], [2.651, 1.291, 7.334], [1.642, 0.115, 10.489], [6.905, -0.249, 15.241], [4.351, 8.962, 12.52], [8.625, 1.405, 6.225], [0.053, 9.639, 12.449], [2.862, 2.906, 7.265], [1.826, 6.92, 8.618], [10.411, 3.842, 6.175], [3.364, 4.932, 20.802], [6.499, 3.457, 7.498], [7.624, 4.631, 7.542], [4.256, 3.054, 6.344], [7.015, 5.874, 6.718], [8.949, 10.359, 5.802], [5.948, 8.747, 12.29], [7.37, 8.236, 5.677], [7.671, 1.01, 14.496], [3.783, 0.12, 7.372], [2.596, 4.36, 10.045], [3.461, 9.398, 6.341], [6.858, 7.543, 11.687], [7.291, 8.768, 8.883], [8.755, 1.414, 7.868], [8.044, 7.188, 12.676], [0.198, 0.233, 11.266], [7.688, 3.876, 10.348], [2.474, 2.444, 13.212], [5.266, 4.806, 11.59], [2.096, 7.242, 5.472], [6.136, 8.044, 7.993], [7.091, 1.838, 5.739], [0.172, 1.676, 11.966], [9.135, 4.276, 7.088], [0.604, 6.722, 5.959], [6.324, 7.329, 6.529], [3.176, 3.6, 8.723], [0.265, 3.9, 13.325], [2.822, 5.336, 14.137], [8.04, 2.318, 10.092], [7.843, 4.937, 9.106], [9.776, 2.42, 5.593], [7.468, 7.983, 10.257], [1.638, 8.332, 9.375], [1.421, 3.504, 6.758], [3.222, 7.095, 7.794], [8.504, 4.454, 11.62], [3.409, 7.758, 6.316], [8.639, 8.682, 7.924], [10.31, -0.698, 14.095], [4.869, 7.239, 5.808], [3.582, 8.918, 11.113], [10.0, 7.893, 5.694], [8.78, 8.806, 6.275], [1.585, 3.495, 10.937], [7.026, 10.352, 9.131], [6.733, 1.474, 13.247], [1.121, 2.902, 12.388], [6.111, 3.782, 10.684], [5.249, 4.09, 13.045], [5.224, 0.85, 7.148], [3.758, 9.966, 8.833], [3.724, 7.787, 13.407], [3.825, 4.836, 10.937], [0.204, 5.249, 5.338], [0.657, 6.54, 7.576], [2.65, 9.476, 9.937], [5.748, 2.313, 6.626], [9.484, 0.146, 10.172], [0.636, 3.176, 18.786], [1.095, -0.481, 14.983], [7.606, 1.389, 24.558], [9.524, 8.464, 14.676], [6.924, 8.383, 18.865], [4.595, 3.135, 20.43], [2.016, 4.854, 19.292], [9.183, 0.533, 14.188], [5.869, 1.346, 20.949], [2.356, 4.894, 24.552], [9.899, 6.516, 20.356], [10.047, 1.392, 24.501], [3.048, -0.276, 18.634], [7.608, 4.888, 24.553], [2.349, 8.393, 24.556], [10.001, 6.645, 22.544], [8.752, 6.641, 24.131], [3.3, 8.328, 20.605], [6.165, 8.389, 23.031], [0.749, 1.448, 20.889], [8.753, -0.362, 24.133], [0.718, 4.861, 20.929], [7.278, 3.136, 22.742], [3.285, 6.272, 18.547], [8.135, -0.74, 19.732], [3.499, -0.36, 24.131], [4.751, -0.361, 22.546], [7.281, -0.363, 22.745], [2.066, 1.456, 18.926], [4.752, 6.638, 22.544], [3.499, 6.642, 24.128], [3.502, 3.141, 24.133], [9.949, -0.184, 20.355], [8.694, 1.633, 20.391], [2.384, 1.867, 16.8], [0.916, 4.894, 23.025], [7.058, 1.146, 19.323], [3.236, 3.27, 18.893], [6.166, 4.888, 23.03], [7.28, 6.64, 22.743], [4.751, 3.14, 22.548], [10.003, -0.36, 22.545], [0.133, 8.412, 20.677], [10.048, 4.893, 24.498], [9.962, 3.145, 20.469], [5.748, 6.544, 18.951], [8.602, 3.799, 18.006], [2.029, 6.645, 22.737], [2.031, -0.356, 22.74], [5.883, 8.365, 20.777], [6.165, 1.386, 23.031], [4.743, 6.392, 17.146], [0.913, 8.394, 23.026], [8.402, 8.506, 17.239], [4.3, -0.458, 20.345], [10.044, 8.394, 24.501], [0.916, 1.393, 23.028], [2.354, 1.393, 24.557], [4.329, 4.352, 16.37], [5.808, 8.153, 16.979], [7.851, 2.388, 15.403], [6.65, 5.36, 16.987], [4.79, 8.389, 24.499], [8.753, 3.138, 24.129], [4.796, 1.389, 24.505], [4.798, 4.893, 24.504], [7.601, 8.39, 24.564], [2.03, 3.142, 22.742], [8.204, 6.852, 19.363], [7.176, 4.917, 19.155], [10.002, 3.139, 22.543], [4.39, 6.708, 20.508], [3.981, -0.329, 16.139], [7.548, 8.28, 15.49], [4.503, 2.203, 14.814], [2.775, 3.339, 15.407], [8.207, 1.033, 17.636], [8.294, 5.212, 14.598], [8.68, 4.696, 20.506], [5.728, -0.314, 18.803], [5.946, 4.859, 20.853], [9.434, 5.6, 13.014], [5.333, 6.268, 14.854], [6.154, 3.037, 19.016], [0.335, 0.276, 18.626], [3.286, 7.285, 15.946], [4.718, 1.864, 12.843], [3.397, 1.389, 20.537], [6.326, 4.389, 15.214], [9.414, 2.383, 16.941], [5.862, 6.285, 11.521], [0.511, 6.185, 18.766], [4.183, -0.128, 13.294], [0.827, 8.44, 17.294]]}, "run_times": ["melt and quench of 2 cells with the learned potential PET-MAD, 64 runs (166 atoms): 2,063 to 6,003 s each on 4 vCPUs (AMD EPYC, Intel Xeon).", "r²SCAN relaxation, 128 runs (166 atoms): 557 to 3,109 s each on 16 vCPUs (AMD EPYC, Intel Xeon).", "HSE06 single point, 4 runs (166 atoms): 847 to 1,569 s each on 16 vCPUs (AMD EPYC, Intel Xeon)."]}